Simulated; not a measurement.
{"formula": "La3IrZn3", "space_group": "C2/m", "property": "orbital make-up of the electronic states", "method": {"name": "r²SCAN, with Löwdin's projections of the states", "program": "our DFT code", "known_error": "In our tests on 61 crystals, our DFT code and VASP agreed within 0.05 eV on a centre and 1 point on a share nine times in ten, but another choice of orbitals often changes a share by 10 to 60% of itself, and typically moves a centre by 0.1 eV, or by 0.3 for an early metal's d and 0.7 for a metal's p."}, "notes": ["Our DFT code projects the states on free atoms' orbitals, made orthogonal by Löwdin's method, and our own script averages over energy, so counts and shares are approximate.", "A shell's centre is the mean energy of the middle 80% of its filled states, over all its element's atoms, and its marks are the means around their 10% and 90% points. Its count includes its share of the bonds, so a formally empty shell has one too.", "In our tests against measurement (in arXiv:1505.05245 and arXiv:2007.11150), r²SCAN put the d states of Zn and Cd 1.6 to 3.2 eV too high.", "Energies are from the Fermi level, and states are counted down to −12 eV, or −17 for La 5d and Zn 3d. A shell may have gaps between its marks, so its centre is a mean and needn't be a level. Weight in a distant band can pull a mark far out, and the centre too.", "Densities of states are of both spins, and are converged to about 5%, except beside narrow peaks and in dips. Those at the Fermi level are averaged over about 0.1 eV, so beside a steep edge they take in its tail.", "The rest of the states lies in shells that aren't named, such as most elements' outer s, or in no orbital, as between the atoms. Most metals' empty p shells aren't projected on, so their neighbours' counts and shares take in part of that weight.", "The d shell of La is wide enough to take in part of the neighbours' states, so its weight in the filled states and at the Fermi level can be too high.", "The f shell of La is empty in the free atom, so its count is mixed in from other states, and its weight in the filled states and at the Fermi level depends much on the projection.", "These states are calculated without spin–orbit coupling, which would split Ir 5d."], "structure": {"cell": {"a": 11.351, "b": 4.034, "c": 15.684, "beta": 106.06}, "sites": [["La", "4i", 0.0181, 0, 0.3894], ["La", "4i", 0.1317, 0, 0.9245], ["La", "4i", 0.2277, 0, 0.2411], ["Ir", "4i", 0.2915, 0, 0.6305], ["Zn", "4i", 0.3192, 0, 0.4647], ["Zn", "4i", 0.4135, 0, 0.9236], ["Zn", "4i", 0.4872, 0, 0.7726]], "relaxed_in": "r²SCAN", "starting_structure": "a calculated one from the Alexandria database"}, "values": {"filled_shells": {"La 5d": {"electrons_per_atom": 2.5, "centre_eV": -1.8, "lower_mark_eV": -4.8, "upper_mark_eV": -0.2}, "La 4f": {"electrons_per_atom": 0.2, "centre_eV": -1.45, "lower_mark_eV": -4.1, "upper_mark_eV": -0.1}, "Ir 5d": {"electrons_per_atom": 8.2, "centre_eV": -2.56, "lower_mark_eV": -4.0, "upper_mark_eV": -1.6}, "Zn 3d": {"electrons_per_atom": 9.9, "centre_eV": -7.27, "lower_mark_eV": -7.5, "upper_mark_eV": -7.1}}, "states_at_the_fermi_level_per_eV_per_atom": 0.82, "mean_states_per_eV_per_atom_in_ranges_from_the_fermi_level": {"−1.5 to 0 eV": 0.64, "−0.3 to 0 eV": 0.84, "0 to 0.3 eV": 0.82, "0 to 1.5 eV": 0.91}, "shares_at_the_fermi_level_percent": {"La 5d": 61, "La 4f": 6, "Ir 5d": 4, "Zn 3d": 1, "the rest": 28}, "states_at_the_fermi_level_per_eV_per_atom_of_its_element": {"La 5d": 1.17, "La 4f": 0.12, "Ir 5d": 0.25, "Zn 3d": 0.012}}, "ground_state": {"method": "r²SCAN", "program": "our DFT code", "energy_above_hull_meV_per_atom": 61, "magnetic_order": "none"}, "notes_on_the_results": {"notes": ["Within 1.5 eV of the Fermi level the density of states, per eV and atom and averaged over about 0.1 eV, is highest (1.17) at +0.65 eV. Within 1.5 eV of the Fermi level it is lowest (0.38) at the lower end of that range."]}, "run_times": {"this_property": ["Our DFT code, r²SCAN single point with density of states (14 atoms, 10×10×10 k-mesh, 18×18×18 k-mesh for the density of states): 6.4 min on 16 vCPUs (AMD EPYC)."]}}